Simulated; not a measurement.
{"compound": "Hf(C5H5)2(CH6B)2", "formula": "C12H22B2Hf", "g_per_mol": 366.4, "ligands_with_charges_guessed_from_their_bond_lengths": {"C5H5": "c1cc[cH-]c1, bound by 5 C in the start", "CH6B": "[BH3-]C, bound by 1 B and 2 H in the start"}, "crystal": "This packing is hypothetical. The start is the measured structure of Zr(C5H5)2(CH6B)2 (at 150 K, Fu-Chen Liu et al., 2003, doi:10.1021/ic020597e; COD 4313243), with its Zr replaced by Hf. A real crystal of the compound, if there is one, may pack or join in another way, which would probably make it less volatile. As it's used here, it's in Pna2_1 and is made of molecules, with 4 C12H22B2Hf in a primitive cell.", "method": "Plane-wave PAW DFT in VASP 6.6.1, at 520 eV, without spin–orbit coupling. rev-vdW-DF2 relaxed the crystal, with its cell and in its starting symmetry unless a mode at Γ proved clearly unstable, and the free molecule. r²SCAN-D4, r²SCAN+rVV10 and, in all but the dearest crystals, PBE0-D4 are single points on those structures. The compound is taken to stay this crystal and to evaporate whole: melting, other crystal forms, the loss of a ligand and decomposition weren't calculated, so a value doesn't show that it can be sublimed. Each molecule is in a cube that keeps it over 9 Å from its images, with a dipole correction. The crystal's k-mesh is 2×2×1 for its energies, in a primitive cell of 9.2×9.2×15.1 Å, and repeats over at least 10.5 Å for its relaxation. PBE0's exact exchange is cut off at 7 Å in both phases. No larger or smaller molecule was tried in the vapour. Its vibrations weren't calculated, so it has no vapour pressure, and the crystal's stability is untested.", "known_errors": ["In a check against measurements, rev-vdW-DF2 met our marks for enthalpies and temperatures, but missed our mark for changes between like compounds. They're mostly halides, carbonyls, cyclopentadienyls and β-diketonates, with no amide or alkoxide. Some vibrations, single points and gases' shapes were redone after its first scores.", "On 69 measured crystals the enthalpy's mean error was 13% in rev-vdW-DF2, 13% in r²SCAN-D4, 19% in r²SCAN+rVV10 and 11% in PBE0-D4, with biases of +8%, +3%, +17% and +3%. Part of that is the measurements', as two of one compound differ by 13% on average, in the 39 that have several. In rev-vdW-DF2 the change between 92 like pairs was off by 14 kJ/mol (81% of its mean size), with the right sign in 40 of the 53 changes of 10 kJ/mol or more.", "On 29, the kelvins at which a measured pressure is reached were off by 8%, 12%, 8% and 12%, in that order of methods, and the pressures by a mean 1.0, 1.6, 1.0 and 1.7 powers of ten. For the 16 metal-organics, hypothetical packings included, log10 of the calculated pressure over the measured one averaged +1.2, +1.9, +0.1 and +2.4, and 9 M(acac)3's entropies of sublimation were 12 to 20% too high, which r²SCAN+rVV10's high enthalpies offset.", "Hypothetical packings were off by 24% in 25 enthalpies and 15% in 6 temperatures, in rev-vdW-DF2. The worst temperature, ZrBr4's, was off by -44%.", "A second DFT program, our DFT code, repeated 44 early crystals' static energies on the same structures. It differed by a mean 1.5% in r²SCAN+rVV10, but was always lower in rev-vdW-DF2: by 4 to 7% for compounds with carbon, and by up to 18% for halides.", "In small crystals, 680 eV (six tested) or finer grids (five) moved the static energies by 0.6% at most. Another 3 Å on the least vacuum and the mesh's least repeat (eleven) moved them by up to 0.3%, or 2% in SbI3. A larger cell for the vibrations moved six crystals' entropies by up to 1.6%, and their lowest optical modes by up to 7%, but in 39 whose first cell had forces of over 0.04 eV/Å it moved the entropy by up to 6%, and in 17 of those a low mode by 10 to 58%. ", "For a random 30 early molecules of over 35 atoms, a longer search of the gas's shapes, from another seed, gained at most 0.6 kJ/mol (0.3% of the static energy). "], "spin": {"net_unpaired_electrons": "0", "about": "No other spin of the crystal's own molecule was calculated."}, "sublimation": [{"change": "Hf(C5H5)2(CH6B)2, crystal → Hf(C5H5)2(CH6B)2, gas", "static_energy_kJ_per_mol": {"rev-vdW-DF2": 124.1, "r²SCAN-D4": 102.1, "r²SCAN+rVV10": 120.6, "PBE0-D4": 101.5, "range": "22.6 kJ/mol, 20% of their mean size"}, "enthalpy_at_298_K_kJ_per_mol_guessed_as_2RT_less": {"rev-vdW-DF2": 119.1, "r²SCAN-D4": 97.1, "r²SCAN+rVV10": 115.6, "PBE0-D4": 96.6, "range": "22.5 kJ/mol, 21% of their mean size"}}], "parts_of_the_first_static_energy_kJ_per_mol": {"parting_the_rigid_molecules_in_rev-vdW-DF2": 129.2, "their_relaxing_in_the_gas_in_rev-vdW-DF2": -5.1, "the_D4_term_of_r²SCAN-D4": 60.1, "the_D4_term_of_PBE0-D4": 98.7}, "in_rev-vdW-DF2": {"mean_bonds_Å": {"relaxed_crystal": {"Hf–C": 2.5, "Hf–B": 2.558}, "gas": {"Hf–C": 2.508, "Hf–B": 2.549}}, "crystal": {"density_g_per_cm3": 1.897, "short_contacts_between_molecules_Å": {"B···H": 2.66, "H···H": 2.14, "C···H": 2.74}, "space_group": "Pna2_1", "hall_symbol": "P 2c -2n", "cell_Å_and_degrees": [15.091, 9.236, 9.204, 90.0, 90.0, 90.0], "fractional_sites": "Hf 0.6256 0.2188 0.8578; C 0.6851 0.5946 0.8860; C 0.5668 0.2412 0.2357; C 0.5732 0.3704 0.6470; C 0.4993 0.3535 0.7391; C 0.5983 0.2308 0.5952; C 0.4761 0.2031 0.7415; C 0.5359 0.1286 0.6498; C 0.7679 0.0881 0.8137; C 0.6997 0.9927 0.7698; C 0.7620 0.1056 0.9680; C 0.6487 0.9564 0.8945; C 0.6894 0.0231 0.0176; B 0.7280 0.4359 0.8961; B 0.5233 0.2541 0.0768; H 0.6966 0.6560 0.9875; H 0.6127 0.5957 0.8684; H 0.7150 0.6603 0.7985; H 0.5369 0.3204 0.3112; H 0.6391 0.2603 0.2384; H 0.5556 0.1341 0.2863; H 0.6068 0.4717 0.6232; H 0.4659 0.4394 0.7985; H 0.6527 0.2075 0.5211; H 0.4217 0.1553 0.8030; H 0.5357 0.0129 0.6279; H 0.8171 0.1373 0.7427; H 0.6877 0.9563 0.6591; H 0.8056 0.1726 0.0339; H 0.5914 0.8849 0.8969; H 0.6666 0.0157 0.1295; H 0.8078 0.4310 0.9181; H 0.4430 0.2683 0.0721; H 0.6935 0.3610 0.9956; H 0.7176 0.3622 0.7804; H 0.5552 0.3560 0.0027; H 0.5361 0.1408 0.0005"}, "gas": {"Hf(C5H5)2(CH6B)2": {"search": "The learned potential OrbMol-v2 relaxed 24 shaken starts, with any groups turned, and no other isomer tried. DFT relaxed the shape that it has in the crystal's start, and the potential's lowest. They ended within 0.3 kJ/mol. One ring was then turned halfway to its next atom and it was relaxed again, which gained under 0.3 kJ/mol, if anything.", "ligand_atoms_at_bonding_distance": "Hf has 2 B and 10 C and 4 H", "dipole_D": 4.75, "structure_Å": "Hf 0.002 0.004 0.001; C 0.825 2.169 2.751; C 1.584 2.380 -2.186; C 0.970 -1.189 1.999; C 2.017 -1.088 1.061; C -0.052 -2.007 1.435; C 1.667 -1.877 -0.079; C 0.407 -2.465 0.167; C -2.487 0.327 -0.113; C -2.229 -0.975 -0.594; C -1.925 1.261 -1.040; C -1.465 -0.857 -1.791; C -1.319 0.530 -2.081; B -0.367 1.840 1.729; B 1.888 1.031 -1.373; H 1.057 3.248 2.727; H 1.772 1.642 2.545; H 0.543 1.939 3.793; H 2.332 3.152 -1.932; H 0.595 2.828 -1.989; H 1.662 2.224 -3.276; H 0.925 -0.687 2.961; H 2.927 -0.505 1.170; H -0.985 -2.281 1.921; H 2.274 -1.999 -0.972; H -0.130 -3.130 -0.505; H -3.023 0.586 0.796; H -2.536 -1.903 -0.120; H -1.955 2.342 -0.942; H -1.110 -1.676 -2.413; H -0.785 0.951 -2.929; H -1.399 2.468 1.864; H 3.000 0.554 -1.489; H -0.029 2.006 0.523; H -0.741 0.619 1.787; H 1.709 1.167 -0.129; H 1.108 0.073 -1.701"}}}, "run_times": ["r²SCAN single point on a molecule, to choose its spin, in VASP (37 atoms): 59 s on 16 vCPUs (AMD EPYC).", "rev-vdW-DF2 relaxation of a crystal and its cell in VASP (148 atoms): 2,412 s on 16 vCPUs (AMD EPYC).", "single points on a crystal, up to r²SCAN+rVV10, in VASP (148 atoms): 504 s on 16 vCPUs (AMD EPYC).", "single points on a crystal, up to PBE0, in VASP (148 atoms): 1,561 s on 16 vCPUs (AMD EPYC).", "rev-vdW-DF2 single point on a molecule in its crystal's shape, in VASP (37 atoms): 95 s on 16 vCPUs (AMD EPYC).", "a search of a molecule's shapes, with the learned potential OrbMol-v2 (37 atoms): 201 s on 8 vCPUs (AMD EPYC).", "rev-vdW-DF2 relaxation of a molecule in VASP, 3 runs (37 atoms): 726 to 1,711 s each on 16 vCPUs (AMD EPYC, Intel Xeon).", "single points on a molecule, up to r²SCAN+rVV10, in VASP (37 atoms): 225 s on 16 vCPUs (Intel Xeon).", "single points on a molecule, up to PBE0, in VASP (37 atoms): 325 s on 16 vCPUs (AMD EPYC)."]}